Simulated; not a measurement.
{"material": "amorphous SiO₂/largely crystalline HfO₂ with an oxide layer of 50% Ba and 50% Dy", "family": "dipole layers between amorphous silica and largely crystalline hafnia", "design": {"dopant": "Dy", "codopant": "Ba", "share": 50}, "added_cations_1e14_per_cm2": {"Ba": 3.63, "Dy": 3.63}, "method": "Learned potentials made this structure. NEP89 quenched the two films, and PET-MAD relaxed them, and then, with every mass set to 25 u, melted the middle of the stack at 5000 K, held it at 3200 K for 4.5 ps, cooled it to 1400 K in 9 ps and then to 100 K, and relaxed it. r²SCAN in our DFT code at 500 eV (PAW, Γ point, dipole correction) then relaxed it for up to 12 steps, towards 0.12 eV/Å. Atoms tagged 0 stayed where the potentials put them, and those tagged 2 moved as one body. The undoped stacks' and crystalline oxides' values were calculated beforehand in our DFT code, with the same PAW files. A threshold shift is the vacuum step of a blank, which is the same stack with a layer of HfO₂, less this stack's. The learned potential is poor for open 4f shells, so it melted Y in place of Dy, and only the DFT relaxation tells the two apart. There Dy is trivalent, with its 4f electrons held in the core, so their levels are left out of the gap.", "check_against_measurements": "This method missed its check: for six elements, differences between mean shifts were 0.32 V off, where 0.25 was allowed and predicting no change gives 0.44. That supports a large change's direction, and not its size. The other quantities are unchecked. No measured shift was compared for Ba. Measured with Dy alone, in other stacks: about −0.25 V from a 1 nm cap, of which an unknown share reached the interface (Van Elshocht et al., Journal of Vacuum Science and Technology B 27, 209, 2009).", "limits": "There is no silicon channel, gate metal or fixed charge, and the layer was put at the interface by hand. The potentials have no explicit long-range electrostatics. PET-MAD's energies favour large dipoles more than r²SCAN's do, so it probably exaggerates differences between layers. The slab's free faces can set its gap. The melt's height is fixed by an assumed volume for each oxide, which the added thickness mostly repeats.", "note": "This is one small glass. Its step scatters from glass to glass by 0.6 to 1.2 V, depending on the layer, so only the mean of many is a prediction. A state's shares are as our DFT code divides it among the atoms, and another division would give other shares.", "caution": "Some of these results are doubtful; see the notes after them.", "zero_of_the_shifts": "The blank only adds HfO₂ to HfO₂, which should shift nothing, yet its vacuum step lies 0.26 ± 0.05 V from that of the stack with no layer, for an unknown cause. So the zero of these shifts is unsure by about that much, and those from the blank were mostly more negative than the measured ones.", "threshold_shift_of_all_cells_V": {"mean": -0.98, "standard_error": 0.08, "cells": 128, "mean_from_the_stack_with_no_layer": -0.715}, "r2SCAN": {"vacuum_step_hafnia_less_silica_eV": -0.154, "slab_gap_eV": 4.09, "highest_filled_state_shares": {"O": 0.95, "Si": 0.0, "Hf": 0.05, "Ba": 0.0, "Dy": 0.0}, "lowest_empty_state_shares": {"O": 0.66, "Si": 0.13, "Hf": 0.03, "Ba": 0.09, "Dy": 0.08}, "threshold_shift_V": -1.416, "largest_force_left_eV_per_angstrom": 0.118, "dopants": {"Ba": {"effective_coordination_number": 5.28, "oxygen_bond_angstrom": 2.647, "share_of_its_oxygens_on_Si": 0.53, "share_of_its_oxygens_on_Hf": 0.47}, "Dy": {"effective_coordination_number": 4.85, "oxygen_bond_angstrom": 2.22, "share_of_its_oxygens_on_Si": 0.38, "share_of_its_oxygens_on_Hf": 0.62}}, "Si_O_Si_bridges": 44, "oxygens_on_one_Si": 8, "O_O_bonds": 0}, "structure_from_the_learned_potentials": {"cell_angstrom": [10.5, 10.5, 30.0], "elements": "O Si Si O O Si Si O O Si O O O O O O Si Si O O O O O Si O O O O O Si O O Si Si Si O O O O O Si O Si O O Si O Si O O O O O O Si Si Si O Si O Si O O O O O Si Si Si O O O O O O O Hf O O Hf Hf O Hf O Hf O O Hf O O O Hf O O Hf O Hf O O Hf O O O O Hf O O O Hf Hf O O O Hf O Hf O Hf O O O Hf O Hf O Hf O O O Hf O O Hf O O Hf O Hf O O O Hf O O Ba Ba O Dy O Dy Ba O O O O Dy Dy Ba O O O O", "tags": "011101101001001000001100111100000101100011010011010001100011010011011000122121121211212112122221111211222212211222212111211221121211122122112122111111111111111111", "positions_angstrom": [[3.617, 1.126, 7.62], [10.423, 9.908, 13.441], [7.88, 0.545, 12.117], [8.01, 0.632, 10.49], [2.63, 7.328, 5.793], [7.182, 5.679, 11.785], [0.948, 2.736, 10.616], [6.095, 4.151, 6.03], [7.309, 6.626, 13.119], [1.507, 3.139, 6.416], [9.418, 0.23, 6.247], [1.919, 8.326, 10.186], [2.141, 4.634, 6.177], [0.182, 6.115, 6.239], [6.06, 2.802, 10.378], [10.441, 2.784, 6.083], [6.279, 2.517, 6.22], [1.749, 6.162, 6.569], [7.219, 9.412, 7.098], [8.988, 1.961, 8.17], [3.713, 8.946, 13.887], [9.399, 0.489, 12.741], [2.459, 2.173, 5.519], [8.832, 9.543, 7.199], [6.429, 4.397, 12.387], [4.517, 8.283, 11.403], [7.044, 9.924, 12.858], [2.38, 7.119, 12.457], [9.32, 8.074, 6.803], [2.61, 7.685, 8.888], [4.846, 8.746, 6.56], [6.202, 2.205, 7.819], [6.778, 5.261, 7.02], [6.107, 6.503, 14.238], [9.443, 6.507, 7.175], [10.467, 1.487, 10.215], [7.362, 2.036, 12.559], [1.699, 2.822, 8.011], [9.465, 6.393, 8.806], [7.808, 2.2, 5.768], [1.206, 7.73, 11.52], [6.17, 6.36, 10.732], [3.26, 8.761, 6.336], [0.219, 6.555, 11.114], [5.09, 1.649, 5.504], [9.194, 1.832, 6.545], [2.463, 2.033, 10.136], [3.828, 7.782, 12.821], [9.324, 9.931, 8.698], [8.549, 5.253, 11.046], [3.969, 6.852, 9.202], [2.619, 8.9, 7.814], [6.53, 4.688, 8.52], [0.534, 9.011, 12.213], [6.065, 2.866, 12.012], [3.077, 2.262, 8.647], [6.088, 8.315, 7.466], [6.265, 6.781, 6.976], [9.896, 5.539, 10.163], [1.244, 2.885, 12.167], [3.602, 1.123, 5.989], [4.7, 2.435, 12.689], [8.343, 5.433, 6.676], [1.749, 6.509, 8.176], [6.145, 7.767, 15.236], [9.609, 9.025, 14.51], [5.746, 3.326, 8.897], [9.193, 0.9, 9.407], [5.171, 7.454, 10.153], [5.972, 8.356, 9.099], [3.092, 10.142, 5.486], [4.138, 3.494, 8.747], [9.152, 4.45, 15.499], [0.261, 7.961, 22.49], [0.31, 9.712, 24.445], [8.771, 5.968, 17.566], [1.675, 9.71, 22.97], [6.65, 7.867, 18.767], [1.293, 0.847, 18.696], [6.924, 2.703, 22.989], [8.025, 6.413, 19.346], [5.513, 0.958, 22.5], [7.801, 9.611, 18.924], [0.866, 4.825, 18.406], [9.516, 4.454, 24.081], [4.111, 8.354, 18.333], [8.368, 9.708, 24.511], [0.53, 4.552, 20.328], [1.513, 2.758, 20.84], [8.036, 4.453, 22.702], [4.695, 3.001, 16.427], [6.924, 6.204, 22.988], [3.111, 9.708, 24.505], [8.37, 6.208, 24.51], [1.675, 2.709, 22.968], [6.547, 9.675, 20.764], [5.107, 7.925, 20.13], [4.668, 6.527, 13.417], [9.609, 5.982, 20.448], [6.927, 9.705, 22.984], [0.789, 7.02, 15.924], [2.381, 9.722, 16.727], [5.554, 2.704, 24.461], [5.509, 4.453, 22.502], [1.674, 6.21, 22.97], [2.79, 7.961, 22.686], [6.966, 4.473, 18.959], [8.039, 7.955, 22.697], [9.514, 7.956, 24.08], [5.424, 4.494, 20.412], [6.796, 2.614, 20.889], [5.51, 7.949, 22.502], [8.369, 2.703, 24.514], [9.516, 0.957, 24.079], [5.555, 6.202, 24.461], [2.614, 9.737, 18.802], [0.259, 4.459, 22.489], [5.118, 0.873, 20.366], [9.026, 8.277, 19.732], [1.092, 8.333, 18.6], [0.311, 2.71, 24.446], [5.609, 1.458, 17.09], [4.403, 2.809, 20.039], [4.257, 4.458, 24.083], [5.554, 9.706, 24.452], [0.149, 5.318, 16.554], [1.596, 6.249, 20.872], [2.793, 0.958, 22.684], [5.69, 10.459, 15.838], [4.258, 7.957, 24.083], [6.709, 6.231, 20.911], [8.514, 9.572, 17.048], [0.302, 1.147, 20.338], [2.788, 4.462, 22.687], [0.31, 6.208, 24.447], [0.377, 7.806, 20.37], [0.264, 0.963, 22.489], [4.259, 0.956, 24.081], [8.976, 0.643, 19.642], [4.332, 6.052, 20.001], [8.041, 0.956, 22.694], [7.908, 2.458, 19.255], [3.112, 2.709, 24.497], [3.112, 6.211, 24.502], [3.002, 0.6, 12.438], [2.584, 2.947, 17.938], [0.253, 4.143, 10.012], [7.488, 9.417, 14.979], [6.549, 0.85, 18.881], [0.326, 8.964, 16.511], [3.588, 4.172, 14.331], [5.993, 5.176, 15.093], [1.205, 9.727, 20.801], [4.131, 0.75, 18.345], [3.94, 9.714, 20.491], [7.362, 4.532, 16.602], [4.207, 8.846, 16.129], [10.178, 2.71, 14.119], [1.033, 0.28, 14.178], [9.679, 3.041, 19.869], [1.414, 4.001, 15.719], [7.48, 2.428, 17.214]]}, "structure_after_r2SCAN": {"cell_angstrom": [10.5, 10.5, 30.0], "elements": "O Si Si O O Si Si O O Si O O O O O O Si Si O O O O O Si O O O O O Si O O Si Si Si O O O O O Si O Si O O Si O Si O O O O O O Si Si Si O Si O Si O O O O O Si Si Si O O O O O O O Hf O O Hf Hf O Hf O Hf O O Hf O O O Hf O O Hf O Hf O O Hf O O O O Hf O O O Hf Hf O O O Hf O Hf O Hf O O O Hf O Hf O Hf O O O Hf O O Hf O O Hf O Hf O O O Hf O O Ba Ba O Dy O Dy Ba O O O O Dy Dy Ba O O O O", "tags": "011101101001001000001100111100000101100011010011010001100011010011011000122121121211212112122221111211222212211222212111211221121211122122112122111111111111111111", "positions_angstrom": [[3.617, 1.126, 7.62], [10.416, 9.85, 13.449], [7.954, 0.6, 12.149], [8.05, 0.627, 10.516], [2.63, 7.328, 5.793], [7.172, 5.671, 11.741], [0.952, 2.726, 10.646], [6.095, 4.151, 6.03], [7.341, 6.652, 13.033], [1.507, 3.139, 6.416], [9.418, 0.23, 6.247], [1.899, 8.313, 10.172], [2.141, 4.634, 6.177], [0.182, 6.115, 6.239], [6.1, 2.78, 10.353], [10.441, 2.784, 6.083], [6.279, 2.517, 6.22], [1.749, 6.162, 6.569], [7.219, 9.412, 7.098], [8.988, 1.961, 8.17], [3.711, 8.987, 13.84], [9.476, 0.513, 12.767], [2.459, 2.173, 5.519], [8.832, 9.543, 7.199], [6.375, 4.411, 12.338], [4.522, 8.31, 11.375], [7.085, 10.029, 12.92], [2.413, 7.097, 12.419], [9.32, 8.074, 6.803], [2.61, 7.685, 8.888], [4.846, 8.746, 6.56], [6.202, 2.205, 7.819], [6.778, 5.261, 7.02], [6.164, 6.567, 14.18], [9.443, 6.507, 7.175], [10.485, 1.487, 10.2], [7.476, 2.122, 12.528], [1.699, 2.822, 8.011], [9.465, 6.393, 8.806], [7.808, 2.2, 5.768], [1.216, 7.722, 11.52], [6.156, 6.343, 10.688], [3.26, 8.761, 6.336], [0.188, 6.567, 11.14], [5.09, 1.649, 5.504], [9.194, 1.832, 6.545], [2.469, 2.041, 10.141], [3.837, 7.812, 12.796], [9.324, 9.931, 8.698], [8.528, 5.222, 10.998], [3.969, 6.852, 9.202], [2.619, 8.9, 7.814], [6.53, 4.688, 8.52], [0.611, 9.043, 12.204], [6.121, 2.853, 11.986], [3.077, 2.262, 8.647], [6.088, 8.315, 7.466], [6.265, 6.781, 6.976], [9.896, 5.537, 10.172], [1.237, 2.828, 12.206], [3.602, 1.123, 5.989], [4.776, 2.35, 12.647], [8.343, 5.433, 6.676], [1.749, 6.509, 8.176], [6.23, 7.81, 15.196], [9.601, 8.888, 14.428], [5.746, 3.326, 8.897], [9.203, 0.9, 9.412], [5.169, 7.457, 10.146], [5.972, 8.356, 9.099], [3.092, 10.142, 5.486], [4.138, 3.494, 8.747], [9.391, 4.748, 15.357], [0.429, 8.348, 22.34], [0.477, 10.099, 24.295], [9.022, 6.39, 17.377], [1.843, 10.098, 22.82], [6.8, 8.259, 18.598], [1.45, 1.219, 18.554], [7.092, 3.091, 22.839], [8.197, 6.804, 19.152], [5.681, 1.346, 22.35], [7.971, 9.992, 18.794], [1.078, 5.212, 18.253], [9.684, 4.842, 23.931], [4.204, 8.634, 18.278], [8.536, 10.095, 24.36], [0.68, 4.934, 20.168], [1.664, 3.144, 20.684], [8.203, 4.841, 22.552], [4.658, 3.029, 16.16], [7.092, 6.592, 22.838], [3.279, 10.096, 24.355], [8.538, 6.595, 24.36], [1.843, 3.097, 22.818], [6.723, 10.056, 20.622], [5.284, 8.264, 20.028], [4.719, 6.59, 13.381], [9.762, 6.354, 20.264], [7.095, 10.093, 22.834], [1.217, 7.307, 15.798], [2.589, 10.06, 16.633], [5.722, 3.091, 24.311], [5.676, 4.84, 22.352], [1.842, 6.598, 22.82], [2.958, 8.348, 22.536], [7.175, 4.862, 18.776], [8.206, 8.343, 22.547], [9.682, 8.344, 23.93], [5.644, 4.86, 20.269], [7.022, 3.028, 20.733], [5.678, 8.336, 22.352], [8.537, 3.091, 24.364], [9.684, 1.344, 23.929], [5.723, 6.589, 24.311], [2.763, 10.094, 18.713], [0.426, 4.846, 22.339], [5.289, 1.211, 20.241], [9.169, 8.651, 19.603], [1.221, 8.705, 18.455], [0.479, 3.097, 24.296], [5.72, 1.663, 16.931], [4.616, 3.184, 19.922], [4.425, 4.845, 23.933], [5.721, 10.093, 24.301], [0.408, 5.646, 16.397], [1.744, 6.631, 20.716], [2.96, 1.345, 22.534], [5.783, 10.515, 15.869], [4.425, 8.344, 23.933], [6.896, 6.632, 20.745], [8.714, 9.958, 16.915], [0.456, 1.537, 20.184], [2.956, 4.85, 22.536], [0.478, 6.595, 24.297], [0.518, 8.181, 20.23], [0.431, 1.351, 22.338], [4.426, 1.344, 23.931], [9.127, 1.027, 19.513], [4.519, 6.39, 19.871], [8.209, 1.343, 22.544], [8.066, 2.817, 19.074], [3.28, 3.096, 24.347], [3.28, 6.598, 24.352], [2.987, 0.619, 12.495], [2.802, 3.297, 17.903], [0.278, 4.151, 10.048], [7.57, 9.476, 15.015], [6.708, 1.213, 18.738], [0.561, 9.243, 16.334], [3.675, 4.222, 14.16], [6.094, 5.225, 15.013], [1.378, 10.109, 20.644], [4.288, 1.085, 18.29], [4.115, 10.056, 20.395], [7.619, 4.88, 16.466], [4.268, 8.926, 16.098], [10.306, 2.735, 14.324], [0.986, 0.149, 14.338], [9.864, 3.415, 19.609], [1.579, 4.206, 15.627], [7.568, 2.77, 17.022]]}, "notes_on_the_results": {"known_limit": "Where our DFT code holds a lanthanide's 4f shell in the core, it uses pslibrary's PAW files with an added f projector. That projector was set by agreement with VASP, so a repeat in VASP isn't wholly independent. "}, "run_times": ["melt and quench of 2 cells with the learned potential PET-MAD, 64 runs (162 atoms): 2,044 to 5,319 s each on 4 vCPUs (AMD EPYC, Intel Xeon).", "r²SCAN relaxation in our DFT code, 128 runs (162 atoms): 120 to 1,355 s each on 16 vCPUs (AMD EPYC, Intel Xeon).", "HSE06 single point in our DFT code, 4 runs (162 atoms): 487 to 841 s each on 16 vCPUs (AMD EPYC)."]}